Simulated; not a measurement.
{"formula": "LiBa4W2N7", "space_group": "P2/c", "property": "spin–orbit splittings at the band edges", "method": {"name": "r²SCAN with spin–orbit coupling", "program": "dft", "known_error": "In our tests on 11 semiconductors with no atom heavier than tellurium, r²SCAN's split-off energies were typically 5% under the measured ones (in Carrier and Wei, arXiv:cond-mat/0403409), while its gaps are usually too narrow, and its spin splittings have had only one test against measurement (Sakano et al., arXiv:1205.3005)."}, "notes": ["The bands, and so the gap, were made self-consistent with spin–orbit coupling, with no atom moved.", "The crystal has an inversion, which with time reversal keeps every level twofold, so no band's spins are split.", "Coordinates of k are in the reciprocal axes of the conventional cell.", "The remaining notes are on the crystal's structure and ground state.", "The gap in r²SCAN is typically 20 to 30% too narrow, by our tests."], "structure": {"cell": {"a": 10.42, "b": 6.48, "c": 17.314, "beta": 117.3}, "sites": [["Li", "4g", 0.1339, 0.0396, 0.2611], ["Ba", "2e", 0, 0.5124, 0.25], ["Ba", "2f", 0.5, 0.8068, 0.25], ["Ba", "4g", 0.1958, 0.3541, 0.1206], ["Ba", "4g", 0.243, 0.2222, 0.4839], ["Ba", "4g", 0.3469, 0.2705, 0.9253], ["W", "4g", 0.0188, 0.1685, 0.5977], ["W", "4g", 0.4523, 0.2727, 0.3455], ["N", "2a", 0, 0, 0], ["N", "2f", 0.5, 0.2601, 0.25], ["N", "4g", 0.0675, 0.0257, 0.8472], ["N", "4g", 0.0755, 0.4205, 0.9347], ["N", "4g", 0.2084, 0.2215, 0.6745], ["N", "4g", 0.2556, 0.3144, 0.3066], ["N", "4g", 0.4447, 0.4881, 0.0832], ["N", "4g", 0.4811, 0.033, 0.091]], "relaxed_in": "r²SCAN", "starting_structure": "a measured one from the Crystallography Open Database"}, "values": {"r²SCAN_gap_without_the_coupling_eV": 2.38, "r²SCAN_gap_with_the_coupling_eV": 2.37, "valence_top_at": "Γ", "conduction_bottom_at": "zone-boundary point k = (0.5, 0.5, 0)", "valence_spin_splitting_meV": 0, "valence_spin_splitting_coefficient_α_eV_Å": 0, "conduction_spin_splitting_meV": 0, "conduction_spin_splitting_coefficient_α_eV_Å": 0}, "ground_state": {"method": "r²SCAN", "program": "dft", "energy_above_hull_meV_per_atom": 0, "magnetic_order": "none"}, "notes_on_the_results": {"notes": ["Without the coupling, neither edge is a threefold level that lies clear of the other bands, so no split-off energy is given."]}, "run_times": {"this_property": ["r²SCAN+SOC single point with band energies (56 atoms, 12 k-points, with a search for the band edges over many further k-points): 2.2 min on 16 vCPUs (AMD EPYC)."]}}